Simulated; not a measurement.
{"formula": "Mg3NiRh2In3", "space_group": "P-62m", "property": "relaxed structure and formation energy", "method": {"name": "r²SCAN", "program": "dft", "known_error": "On alloys and other crystals with few anions or none in our tests, it missed measured formation enthalpies by 0.05 eV per atom and volumes by 1.5% on average. Its competing phases and elements may have used any of our builds. Put on one zero, their energies agreed within 0.13 meV per atom in nine of ten, but about one magnetic run in fifty ended in another state."}, "notes": ["A learned potential took the relaxation's first steps, and DFT finished it. No distortion of lower symmetry was looked for, except any that an order of spins or orbitals brings, so the crystal may be unstable against one.", "The hull is built from a list of measured and predicted phases of these elements, in the same method. Most of those were relaxed by a learned potential and then loosely by DFT, which in a few left the potential's cell as it was.", "In our tests the cohesive energies of 22 transition metals missed by 0.4 eV per atom on average, and a compound carries its elements' errors in proportion.", "The states at the Fermi level are averaged over about 0.1 eV.", "The formation energy is relative to hcp Mg, ferromagnetic fcc Ni, fcc Rh and tetragonal In.", "Our list of phases has no other structure of this formula, so none was compared."], "structure": {"cell": {"a": 7.583, "c": 3.14}, "sites": [["Mg", "3f", 0.3891, 0, 0], ["Ni", "1a", 0, 0, 0], ["Rh", "2d", "1/3", "2/3", 0.5], ["In", "3g", 0.7212, 0, 0.5]], "relaxed_in": "r²SCAN", "before_relaxation": {"source": "a calculated one from the Alexandria database", "space_group": "P-62m", "cell": {"a": 7.627, "c": 3.217}, "sites": [["Mg", "3f", 0.3911, 0, 0], ["Ni", "1a", 0, 0, 0], ["Rh", "2d", "1/3", "2/3", 0.5], ["In", "3g", 0.7235, 0, 0.5]]}}, "values": {"formation_energy_eV_per_atom": -0.34, "energy_above_hull_meV_per_atom": 75, "cohesive_energy_eV_per_atom": 3.44, "band_gap_eV": 0.0, "states_at_fermi_level_per_eV_per_atom": 0.41, "unenhanced_sommerfeld_coefficient_mJ_per_K2_per_mol_of_atoms": 0.97, "density_g_per_cm3": 7.24, "volume_Å3_per_atom": 17.37, "magnetic_order": "none", "dimensions_of_bonding": 3, "is_polar": false, "nearest_neighbours_Å": {"Ni–In": 2.63, "Rh–In": 2.76, "Mg–Rh": 2.82}, "neighbours": {"Mg": "4 Rh at 2.82 Å, 1 Ni at 2.95 Å, 6 In (2 at 2.97 and 4 at 3.07 Å) and 2 Mg at 3.14 Å", "Ni": "6 In at 2.63 Å and 3 Mg at 2.95 Å", "Rh": "3 In at 2.76 Å, 6 Mg at 2.82 Å and 2 Rh at 3.14 Å", "In": "2 Ni at 2.63 Å, 2 Rh at 2.76 Å, 6 Mg (2 at 2.97 and 4 at 3.07 Å) and 2 In at 3.14 Å [anticuboctahedron]"}, "shortest_distances_of_other_pairs_Å": {"Ni–Ni": 3.14}, "lowest_mixture_of_other_formulas": [{"formula": "MgRhIn", "space_group": "P4_2/mmc", "share_of_atoms": 0.667, "formation_energy_eV_per_atom": -0.513, "structure_is_from": "Alexandria"}, {"formula": "MgNiIn", "space_group": "Fddd", "share_of_atoms": 0.333, "formation_energy_eV_per_atom": -0.218, "structure_is_from": "Alexandria"}], "energy_above_that_mixture_meV_per_atom": 75}, "notes_on_the_results": {"notes": ["No lower state came from starting with parallel or opposed spins."]}, "run_times": {"relaxation_and_ground_state": ["The learned potential PET-OMat, first guess at the structure, which DFT may not use (9 atoms): 10 s on 4 vCPUs (AMD EPYC).", "r²SCAN single point, 10 runs: from 12 s (9 atoms, 275 k-points, light settings) to 42 s (18 atoms, 150 k-points, spin-polarised, light settings) on 4 vCPUs (AMD EPYC), summing to 3.2 min.", "r²SCAN single point, 2 runs (18 atoms, spin-polarised, light settings): 30 s (216 k-points) and 30 s (198 k-points) on 16 vCPUs (AMD EPYC).", "r²SCAN relaxation (9 atoms, 300 k-points, 6 steps): 12 s on 4 vCPUs (AMD EPYC).", "r²SCAN single point with band energies (9 atoms, 351 k-points, bands at 152 k-points): 13 s on 16 vCPUs (AMD EPYC).", "Together these used 34 vCPU-minutes."]}}